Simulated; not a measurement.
{"formula": "Co3Ir2", "space_group": "C2/m", "property": "magnetic moments under pressure", "method": {"name": "r²SCAN, from cells of slightly less and more volume with the shape and atoms relaxed, at 0 K", "program": "dft", "known_error": "In our tests of r²SCAN on three strongly magnetic metals, the net moment's fall with pressure was within 12% of the measured one in two of them, but three times too small in YFe₂, and in 29 crystals whose d ln m/d ln V was 1 or more, another meta-GGA found no magnetic order in half, and typically differed by a factor of two in the rest."}, "notes": ["The values leave out spin–orbit coupling.", "The remaining notes are on the crystal's structure and ground state.", "r²SCAN puts the magnetic metals Cr, Fe and Co too low in energy beside many of their compounds, so one that has been made can seem unstable, most of all where that element is among its competing phases.", "r²SCAN can give a metal moments that are too large, or that the real one lacks, and can choose the wrong order."], "values": {"log_moment_slope_with_log_volume": 1.36, "hydrostatic_bulk_modulus_GPa": 207}, "structure": {"cell": {"a": 8.218, "b": 3.664, "c": 5.811, "beta": 134.43}, "sites": [["Co", "2a", 0, 0, 0], ["Co", "4i", 0.2032, 0, 0.5991], ["Ir", "4i", 0.4037, 0, 0.2041]], "relaxed_in": "r²SCAN", "starting_structure": "a calculated one from the Alexandria database"}, "ground_state": {"method": "r²SCAN", "program": "dft", "energy_above_hull_meV_per_atom": 68, "magnetic_order": "ferromagnetic"}, "notes_on_the_results": {"notes": ["With 2% less and more volume (steps of 0.02 in ln V), and the shape and atoms relaxed, in the same magnetic order, the pressure changes by +4.21 and −4.08 GPa, which is a bulk modulus of 207 GPa. Each 1% of volume changes a by 0.37%, b by 0.28% and c by 0.45%, and the angles too.", "The integral of the spin density's size, which is 1.56 μB per atom, changes by −3.22% when squeezed and by +2.22% when stretched, so d ln m/d ln V is 1.36. The net moment changes by −0.267 and +0.186 μB per formula unit."]}, "run_times": {"this_property": ["r²SCAN relaxation in a fixed cell, 9 runs (5 atoms, 1,372 k-points, spin-polarised): from 20 s (2 steps) to 67 s (4 steps) on 16 vCPUs, summing to 4.8 min."]}}